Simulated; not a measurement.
{"formula": "MnSnO4", "space_group": "I4_1md", "property": "band gap and magnetic moments under pressure", "method": {"name": "r²SCAN+U (U = 1.7 eV on Mn), from cells of slightly less and more volume with the shape and atoms relaxed, at 0 K", "program": "dft", "known_error": "In our tests of r²SCAN on nine mostly stiff crystals without moments, the gap's dE/d ln V was on average 1.0 eV from the measured one and its dE/dP 7 meV per GPa, though a soft crystal's error per GPa can be many times that, and those tests say nothing of a magnet's slopes."}, "notes": ["The slopes leave out spin–orbit coupling, which can change them.", "The remaining notes are on the crystal's structure and ground state.", "In our tests on oxides, the gap in r²SCAN with a U missed measured ones by 0.5 eV on average, and was about as often too wide as too narrow.", "r²SCAN+U can choose the wrong magnetic order, or give one to a crystal that really has none."], "values": {"gap_slope_with_pressure_meV_per_GPa": 33.5, "gap_slope_with_log_volume_eV": -7.21, "least_direct_gap_slope_with_log_volume_eV": -6.63, "log_moment_slope_with_log_volume": 0.62, "hydrostatic_bulk_modulus_GPa": 215}, "structure": {"cell": {"a": 6.478, "c": 6.119}, "sites": [["Mn", "4a", 0, 0, 0], ["Sn", "4a", 0, 0, 0.4963], ["O", "8b", 0, 0.303, 0.0107], ["O", "8b", 0, 0.3102, 0.4804]], "relaxed_in": "r²SCAN+U (U = 1.7 eV on Mn)", "starting_structure": "a calculated one from the Alexandria database"}, "ground_state": {"method": "r²SCAN+U", "program": "dft", "energy_above_hull_meV_per_atom": 65, "band_gap_eV": 1.26, "band_gap_with_spin_orbit_eV": 1.26, "magnetic_order": "antiferromagnetic"}, "notes_on_the_results": {"notes": ["With 2% less and more volume (steps of 0.02 in ln V), and the shape and atoms relaxed, in the same magnetic order, the pressure changes by +4.52 and −4.08 GPa, which is a bulk modulus of 215 GPa. Each 1% of volume changes a by 0.39% and c by 0.21%.", "The r²SCAN+U gap changes by +144 meV when squeezed and by −144 meV when stretched, so dE/d ln V is −7.21 eV and dE/dP is 33.5 meV per GPa.", "The least direct gap changes by +132 meV when squeezed and by −133 meV when stretched, so its dE/d ln V is −6.63 eV and its dE/dP is 30.9 meV per GPa.", "The integral of the spin density's size, which is 0.56 μB per atom, changes by −1.19% when squeezed and by +1.29% when stretched, so d ln m/d ln V is 0.62.", "The remaining notes are on the crystal's structure and ground state.", "The crystal lies 65 meV per atom above another structure of this formula, one from our own calculations in space group Pbcn."]}, "run_times": {"this_property": ["r²SCAN+U relaxation in a fixed cell, 7 runs (24 atoms, 144 k-points, spin-polarised): from 56 s (1 step) to 3.2 min (5 steps) on 16 vCPUs (Intel Xeon), summing to 12 min.", "r²SCAN+U single point with band energies, 3 runs (24 atoms, 144 k-points, bands at 51 k-points, spin-polarised): 50 to 92 s each on 16 vCPUs (Intel Xeon), summing to 3.4 min.", "Together these used 4.1 vCPU-hours."]}}